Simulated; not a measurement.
{"film": "amorphous In–Ga–Zn oxide (In:Ga:Zn = 2:3:1)", "defect": "an oxygen vacancy", "method": "Plane-wave PAW DFT in VASP 6.6.1, with the potentials In_d, Ga_d_GW, Zn, O and H, at 450 eV, in a periodic amorphous cell of about 72 metal atoms, made self-consistent at the one k-point (¼, ¼, ¼). Each run begins with a rough one in PBEsol, which in a charged cell gives a BRMIX warning, as it starts from neutral atoms. Every run is a single point at a structure that r²SCAN relaxed in our DFT code, in a cell that a learned potential had quenched. A defect's structure is a minimum from a search about one site. It needn't be the lowest there, nor its charge the stable one. The cell has one defect for about 100 O, and a uniform background cancels any charge. Its O are matched to the perfect film's by the least movement, which also names any vacant site, and a distance from the defect is from the nearest of that site and its H. The O K edge is the absorption of X-rays by one O's 1s electron, in the dipole approximation, as the mean of three polarisations. The cell is made self-consistent, without spin, with a whole 1s electron or half of one taken from that O and from the cell, in the meta-GGA r²SCAN or LAK. With that density held, the empty levels are found at four special k-points. A line's energy is its level, plus the cost in total energy of the whole hole in the same functional, plus one constant for each method, which puts crystalline ZnO's highest peak at 537.6 eV, the median of seven published spectra, which span 1.1 eV. Lines are Gaussians, 1 eV wide at half height, and there are no vibrations or excitations of a second electron. Everything is for 528 to 548 eV. The edge is where the cross-section first reaches 0.25 Mb, the mean energy is weighted by it, and a peak is a maximum that stands out by 3% of the highest. An initial-state shift is the depth of r²SCAN's 1s level with no hole, less the mean in the perfect cell. For that, the levels of the half of the atoms that lie furthest from the defect are aligned with the perfect cell's. The O is the hydroxyl's, or at a vacancy the one within 4 Å whose level the vacancy changes most, up or down. It's compared with the O at the same site of the perfect film. A film's spectrum would be the mean over all its O. In, Ga and Zn count as bonded to O within 2.65, 2.35 and 2.5 Å, and to H within 2.45, 2.2 and 2.25, and H to O within 1.3.", "film's_making": "The film is modelled by 8 cubic, periodic and stoichiometric cells of 174 atoms, with no surface and no hydrogen of their own. A learned potential cooled each from a melt, at 10 K/ps from 1,900 to 700 K, at no pressure. r²SCAN relaxed the cells to zero pressure, though a cube keeps a shear stress of about 1 GPa, and aged them: it put a vacancy (neutral, and +2) or a proton at each O, or a hydride beside each metal atom, relaxed, undid that and relaxed again, and kept any form that was over 0.04 eV lower with no O–O or metal–metal bond. A wider search can still find lower ones. A sputtered or ALD film isn't made so, and its structure may differ.", "known_errors": "At three sites in r²SCAN with a whole hole, a 3×3×3 mesh in place of the four k-points changed the cross-section by 1% on average, and moved the edge and peaks by at most 0.1 eV, though a faint peak can come or go. No larger cell was tried, and no second code has repeated a spectrum.", "lab_check": "Six measured peaks of crystalline β-Ga₂O₃, In₂O₃ and Mg(OH)₂ were compared with our nearest ones. On the scale that we had fixed beforehand, from the highest peaks of ZnO and MgO, r²SCAN's with a whole hole were 1.0 eV off on average, or 30% of the peaks' spacing, which misses our bar of 15%. That matched different peaks of MgO, so after seeing the spectra we set the scale here on ZnO alone. On it the miss is 0.5 eV (15%) with a whole hole in either functional, which is no fresh test. Half a hole does as well on the oxides, but gives no separate first peak in the hydroxide. The heights weren't checked, and we found no measured spectrum of a film like these or of a defect.", "series": "O K edges: oxygen vacancies in amorphous In–Ga–Zn oxide (In:Ga:Zn = 2:3:1)", "cell": {"name": "cell 5, site 104", "atoms_with_no_defect": "In24 Ga36 Zn12 O102", "side_Å": 12.95, "film's_density_g/cm³": 5.81}, "charge": "0", "metals_about_the_vacant_site_in_the_perfect_film": "In2Ga2", "atoms_within_4_Å_of_the_defect_or_described_below,_by_their_numbers_in_this_cell,_xyz_in_Å": "the vacant site: 0.00 0.00 0.00; Ga 48: 1.59 0.31 -0.41; In 6: -1.37 0.90 -0.98; Ga 45: -0.91 -2.36 -0.47; In 5: -0.88 1.13 2.32; O 146: -2.36 -1.07 -0.91; O 118: -1.44 -1.96 1.37; O 131: 2.63 0.38 1.13; O 105: -2.61 0.99 1.12; O 108: 2.60 -1.04 -1.36; O 172: 0.79 -3.05 -0.16; O 96: 2.24 1.86 -1.26; O 137: 0.63 2.43 1.94; O 140: -0.59 3.01 -0.88; O 169: 0.35 -0.23 3.25; O 119: -0.42 -2.26 -2.34; O 87: -0.75 1.07 -3.06; Ga 32: 2.12 0.15 2.89; In 7: 0.80 2.59 -2.54; In 12: -3.37 -1.23 1.04; Zn 65: 0.46 3.72 0.60; In 1: 1.66 -2.85 -2.11", "about_this_form": ["The perfect film here is a lower form of the cell, to which the search for this defect led."], "O": "atom 87", "is": "the most changed O within 4 Å", "neighbours_(and_how_many_O_each_metal_has)": "Ga at 1.86 Å (4 O), Zn at 2.15 Å (5 O), In at 2.19 Å (5 O), In at 2.23 Å (6 O)", "from_the_defect_Å": 3.33, "in_the_perfect_film": "Ga at 1.92 Å (5 O), In at 2.13 Å (6 O), In at 2.19 Å (6 O), Zn at 2.36 Å (5 O)", "moved_from_there_Å": 0.19, "initial-state_shift_in_r²SCAN_eV": -0.35, "of_which_the_change_from_the_perfect_film_eV": 0.33, "absorption_in_the_perfect_film": {"cross-section_in_Mb_at_every_0.5_eV_from_528_eV": {"r²SCAN, whole hole": "0.00 0.00 0.00 0.00 0.01 0.04 0.10 0.22 0.38 0.60 0.90 1.11 1.01 0.87 0.78 0.75 0.70 0.59 0.56 0.57 0.60 0.62 0.58 0.54 0.57 0.59 0.59 0.58 0.50 0.40 0.35 0.36 0.38 0.39 0.40 0.41 0.41 0.37 0.32 0.30 0.29", "r²SCAN, half a hole": "0.00 0.00 0.00 0.01 0.03 0.07 0.14 0.24 0.37 0.54 0.79 1.01 1.07 1.02 0.98 0.97 0.81 0.70 0.68 0.72 0.81 0.78 0.68 0.66 0.68 0.69 0.74 0.75 0.62 0.48 0.44 0.44 0.44 0.46 0.48 0.50 0.47 0.42 0.38 0.36 0.35", "LAK, whole hole": "0.00 0.00 0.00 0.00 0.01 0.04 0.11 0.22 0.36 0.58 0.86 1.08 1.01 0.85 0.78 0.76 0.68 0.58 0.54 0.55 0.57 0.59 0.55 0.51 0.54 0.57 0.58 0.56 0.49 0.39 0.34 0.36 0.38 0.39 0.40 0.41 0.41 0.36 0.32 0.30 0.28"}, "peaks_in_eV_(and_Mb)": {"r²SCAN, whole hole": "533.5 (1.11), 538.4 (0.62), 540.6 (0.59), 545.8 (0.42)", "r²SCAN, half a hole": "533.9 (1.07), 538.1 (0.82), 541.3 (0.76), 545.5 (0.50)", "LAK, whole hole": "533.6 (1.09), 538.4 (0.59), 541.1 (0.58), 545.7 (0.41)"}, "edge_eV": {"r²SCAN, whole hole": 531.61, "r²SCAN, half a hole": 531.54, "LAK, whole hole": 531.63}, "mean_energy_eV": {"r²SCAN, whole hole": 538.44, "r²SCAN, half a hole": 538.65, "LAK, whole hole": 538.44}}, "absorption_with_the_defect": {"cross-section_in_Mb_at_every_0.5_eV_from_528_eV": {"r²SCAN, whole hole": "0.00 0.00 0.00 0.00 0.01 0.03 0.07 0.15 0.32 0.54 0.79 0.96 0.88 0.84 0.92 0.93 0.87 0.78 0.66 0.59 0.54 0.57 0.62 0.61 0.55 0.50 0.49 0.48 0.47 0.48 0.46 0.41 0.37 0.34 0.34 0.36 0.40 0.40 0.38 0.35 0.32", "r²SCAN, half a hole": "0.00 0.00 0.00 0.01 0.03 0.06 0.10 0.21 0.36 0.52 0.67 0.79 0.88 0.97 1.07 1.12 1.07 0.92 0.80 0.71 0.71 0.77 0.77 0.73 0.66 0.62 0.61 0.59 0.60 0.60 0.56 0.49 0.43 0.40 0.42 0.46 0.46 0.45 0.42 0.39 0.38", "LAK, whole hole": "0.00 0.00 0.00 0.00 0.01 0.03 0.08 0.16 0.31 0.53 0.78 0.94 0.87 0.82 0.89 0.92 0.85 0.75 0.64 0.56 0.51 0.53 0.59 0.59 0.54 0.49 0.47 0.47 0.45 0.45 0.44 0.42 0.37 0.34 0.33 0.36 0.40 0.40 0.38 0.34 0.32"}, "peaks_in_eV_(and_Mb)": {"r²SCAN, whole hole": "533.5 (0.96), 535.3 (0.94), 539.1 (0.62), 546.3 (0.41)", "r²SCAN, half a hole": "535.5 (1.12), 538.7 (0.78), 545.8 (0.47)", "LAK, whole hole": "533.5 (0.94), 535.3 (0.93), 539.2 (0.60), 546.2 (0.40)"}, "edge_eV": {"r²SCAN, whole hole": 531.83, "r²SCAN, half a hole": 531.64, "LAK, whole hole": 531.82}, "mean_energy_eV": {"r²SCAN, whole hole": 538.55, "r²SCAN, half a hole": 538.73, "LAK, whole hole": 538.55}}, "change_from_the_perfect_film_eV": {"edge": {"r²SCAN, whole hole": 0.21, "r²SCAN, half a hole": 0.11, "LAK, whole hole": 0.19}, "mean energy": {"r²SCAN, whole hole": 0.11, "r²SCAN, half a hole": 0.09, "LAK, whole hole": 0.11}}, "run_times": ["r²SCAN ground state, with core levels and field gradients, in VASP, 2 runs (173 to 174 atoms): 592 to 653 s each on 16 vCPUs (AMD EPYC, Intel Xeon).", "r²SCAN single point with a core hole, and its absorption at that density, in VASP, 2 runs (173 to 174 atoms): 1,912 to 2,098 s each on 16 vCPUs (AMD EPYC, Intel Xeon).", "r²SCAN single point with half a core hole, and its absorption at that density, in VASP, 2 runs (173 to 174 atoms): 2,250 to 2,453 s each on 16 vCPUs (AMD EPYC, Intel Xeon).", "LAK single point with a core hole, and its absorption at that density, in VASP, 2 runs (173 to 174 atoms): 1,967 to 1,983 s each on 16 vCPUs (AMD EPYC, Intel Xeon).", "LAK ground state, with core levels and field gradients, in VASP, 2 runs (173 to 174 atoms): 808 to 869 s each on 16 vCPUs (AMD EPYC, Intel Xeon)."]}